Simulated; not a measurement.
{"property": "core-level binding energies and their shifts (XPS)", "surface": "bare Co(0001)", "species": "What this step leaves on the surface.", "step": "Further dissociation, on bare Co(0001): first AlMe₃ monomer dissociates at its bond to Me; then the fragment gives Me to the face; and in this step the fragment gives Me to the face", "equation": "AlMe* → Al* + Me*", "notation": "A star marks what is bound to the surface. Me is methyl.", "molecules": ["AlMe₃, trimethylaluminium (TMA)"], "structure_from": "r²SCAN+rVV10 in our DFT code relaxed it, after a search with a learned potential. In that functional the step's energy is +0.83 eV, where a negative one is downhill. That doesn't show that the step occurs, and the product may have lower forms.", "series": ["Core levels after a step on several surfaces: first AlMe₃ monomer dissociates at its bond to Me; then the fragment gives Me to the face; and in this step the fragment gives Me to the face, changing the surface", "Core levels after a step on bare Co(0001): AlMe₃ monomer loses one Me after another, the first as it arrives from the gas, changing the number of ligands already lost"], "slab": "The slab was cut from the bulk crystal, with 4 atomic layers. The lowest 2 are held at the bulk's places. Here its cell has 64 Co, Al, 3 C and 9 H in all, on 0.84 nm², which makes 1.19 of the added species per nm².", "definition": "A binding energy is the energy that takes one electron out of that atom's core shell, with the other electrons relaxed and the nuclei held, as in the main line of an X-ray photoelectron spectrum (XPS). It counts from the Fermi level. For a shift from a gas, the clean face's work function is added. A shift is this line less the other, so that a positive one is a higher binding energy. Its initial-state part is the change in the depth of the shell's Kohn–Sham level without a hole, and its final-state part is the rest, which is negative where the hole is better screened. Satellites, multiplets and vibrations are left out.", "method": "Plane-wave PAW DFT in VASP 6.6.1, in r²SCAN, RPBE and PBEsol, all on that one structure, with a cutoff of 450 eV, real-space projectors, Gaussian smearing of 0.15 eV, a shifted 3×3 mesh, and the Coulomb kernel cut off across the vacuum. The PAW files are Co, Al_GW, C and H. Each energy is the difference of two self-consistent total energies, with and without the hole (ΔSCF). The hole is spherical and has no spin, and the rest of the core is frozen. The runs are spin-polarised, with a free moment. The electron goes to the Fermi level. Our own classical correction, for a charge and its mirror image with the calculated dipole, takes out the repulsion of the hole's periodic images. Charges are Bader's, from critic2, and count the hole's own. They're only a rough guide to a shift, since a hole makes its atom's basin swell, and the border between two atoms of one element moves easily. So a species' gain of Bader electrons overstates what the hole draws from the slab, most of all where its atom is bonded to the surface. A bond here is a distance within about 0.4 Å of the sum of two covalent radii. For H that is 0.3 Å, so a line's fragment may be named without an H that bridges to the surface.", "scale": "The calculation gives only differences, so each functional is made to match one measured line of each element, which no shift depends on: Al 2p3/2 at 72.7 eV from the Fermi level in aluminium (as given by Preobrajenski et al., 2021); C 1s at 290.84 eV in CH4 gas (as given by Wang and Chong, 2025); Co 2p3/2 at 778.06 eV from the Fermi level in CoTe₂ (as given by Shelke et al., 2025).", "known_errors": "Our lab check was on faces of metals, clean and with atoms or small molecules. r²SCAN missed 19 measured shifts of the substrate's own top atoms by 0.07 eV on average, or 20% of their mean size (RPBE by 0.06 eV and PBEsol by 0.06 eV), and by 0.1 at most, and had the right sign in 15 of the 15 of 0.2 eV or more. It missed 34 binding energies by 0.20 eV on average, or 0.05% (RPBE by 0.26 eV and PBEsol by 0.27 eV), and by 0.7 at most. In a change of those from one species or surface to another it missed by 0.29 eV, or 23% of the changes' mean size. That met our own marks. It had no case like this one, with such a species on this sort of substrate, so these values' errors may be larger. The scale of Al and Co is set in a metallic crystal, and carries over to other materials less well. On such scales r²SCAN's binding energies of gases were off from measurements by -0.1 to +0.1 eV for Sn, -1.2 to -0.3 eV for Ti, -1.1 to -0.3 eV for Cr, +0.3 to +0.4 eV for Fe and +0.2 to +0.9 eV for Co (at most 0.3%), and no other element was tested. A distance between such a line and another element's has that error too, and shifts between like compounds should be surer. On the molecules by which we chose the PAW files, r²SCAN's shifts differed on average from those of all-electron PySCF, whose whole core relaxes, by 0.15 eV for Al (6%; 6 molecules; 0.09 eV in the final-state part alone), 0.05 eV for C (1%; 10 molecules; 0.03 eV in the final-state part alone) and 0.04 eV for Co (5%; 2 molecules; 0.17 eV in the final-state part alone). In tests on Al, Cu or Ru, a line moved by 0.02 eV on average and 0.07 at most with the holes twice as far apart, at the same coverage (6 holes, in PBEsol); by 0.01 eV on average and 0.02 at most with a finer k-mesh (6 holes, in PBEsol); by 0.04 eV on average and 0.14 at most with a cutoff of 600 eV and exact projectors (6 holes, in r²SCAN). At the top of a tall species the holes' distance moved one by 0.11 eV. No thicker slab of a metal was tested. No shift of a surface species from a free molecule was checked against measurements, and such a one also has the error of the face's vacuum level. The lines are for this coverage, and include the field of the species in the other cells. In three PBEsol tests outside metals, a quarter of the coverage moved a line by 0.14 to 0.37 eV, or 14 to 27% of the species' change to the vacuum level. A line also depends on its structure: bonds 0.02 Å shorter moved one molecule's Hf 4f by 0.22 eV.", "substrate": {"about": "Its own lines are of a hole in a supercell of 36 atoms of the bulk crystal, at the slab's calculated lattice. The scales' crystals have lattices of their own, so even a pure metal's line can differ a little from the one that sets its scale.", "binding_energy_eV": {"Co 2p3/2": {"r²SCAN": 778.42, "RPBE": 778.29, "PBEsol": 778.35}}, "clean_face's_work_function_eV": {"r²SCAN": 5.01, "RPBE": 4.78, "PBEsol": 5.1}, "work_function_with_the_species_in_r²SCAN_eV": 3.87}, "lines": [{"line": "Al 2p3/2", "atom": "Al1", "which_is": "Al, bonded to 4 Co of the surface", "atoms_like_it_with_itself": 1, "bond_lengths_ang": {"surface Co": [2.32, 2.32, 2.63, 2.86]}, "height_over_the_clean_face's_outermost_heavy_atom_ang": 1.9, "binding_energy_eV": {"r²SCAN": 72.13, "RPBE": 72.25, "PBEsol": 72.36}, "shifts": [{"from": "free AlMe3's Al bonded to 3 C", "eV": {"r²SCAN": -2.2, "RPBE": -2.25, "PBEsol": -1.85}, "initial-state_part_in_r²SCAN_eV": 2.03, "final-state_part_in_r²SCAN_eV": -4.23}], "in_r²SCAN": {"bader_charge_without_and_with_the_hole_e": [0.86, 0.09], "species'_gain_of_bader_electrons_with_the_hole": 1.73, "moment_without_and_with_the_hole_muB": [0.01, -0.14], "correction_for_the_hole's_images_already_included_eV": 0.0}}, {"line": "C 1s", "atom": "C2", "which_is": "C in CH3, bonded to 3 H, and to 3 Co of the surface", "atoms_like_it_with_itself": 3, "bond_lengths_ang": {"H": [1.11, 1.11, 1.11], "surface Co": [2.17, 2.18, 2.18]}, "height_over_the_clean_face's_outermost_heavy_atom_ang": 1.7, "binding_energy_eV": {"r²SCAN": 283.88, "RPBE": 283.97, "PBEsol": 284.02}, "shifts": [{"from": "free AlMe3's C bonded to 3 H and Al", "eV": {"r²SCAN": -0.56, "RPBE": -0.69, "PBEsol": -0.42}, "initial-state_part_in_r²SCAN_eV": 2.65, "final-state_part_in_r²SCAN_eV": -3.21}], "in_r²SCAN": {"bader_charge_without_and_with_the_hole_e": [-0.5, -1.22], "species'_gain_of_bader_electrons_with_the_hole": 0.71, "correction_for_the_hole's_images_already_included_eV": -0.01}}, {"line": "Co 2p3/2", "atom": "Co3", "which_is": "surface Co bonded to 9 Co, and to C and Al of the species", "atoms_like_it_with_itself": 1, "bond_lengths_ang": {"Co": "2.47 to 2.51", "species C": [2.23], "species Al": [2.86]}, "height_over_the_clean_face's_outermost_heavy_atom_ang": 0.1, "doubt": "The atom has a moment, so its measured line is split by the hole's spin, and this is only about the mean of those parts.", "binding_energy_eV": {"r²SCAN": 778.31, "RPBE": 778.1, "PBEsol": 778.15}, "shifts": [{"from": "the substrate's own line", "eV": {"r²SCAN": -0.11, "RPBE": -0.19, "PBEsol": -0.2}, "initial-state_part_in_r²SCAN_eV": -0.06, "final-state_part_in_r²SCAN_eV": -0.05}], "in_r²SCAN": {"bader_charge_without_and_with_the_hole_e": [0.11, 0.0], "moment_without_and_with_the_hole_muB": [1.86, 0.46], "correction_for_the_hole's_images_already_included_eV": 0.0}}, {"line": "Co 2p3/2", "atom": "Co4", "which_is": "surface Co bonded to 9 Co, and to C of the species", "atoms_like_it_with_itself": 8, "bond_lengths_ang": {"Co": "2.42 to 2.51", "species C": [2.18]}, "height_over_the_clean_face's_outermost_heavy_atom_ang": 0.0, "doubt": "The atom has a moment, so its measured line is split by the hole's spin, and this is only about the mean of those parts.", "binding_energy_eV": {"r²SCAN": 778.36, "RPBE": 778.15, "PBEsol": 778.2}, "shifts": [{"from": "the substrate's own line", "eV": {"r²SCAN": -0.06, "RPBE": -0.14, "PBEsol": -0.15}, "initial-state_part_in_r²SCAN_eV": -0.07, "final-state_part_in_r²SCAN_eV": 0.01}], "in_r²SCAN": {"bader_charge_without_and_with_the_hole_e": [0.11, -0.01], "moment_without_and_with_the_hole_muB": [1.83, 0.48], "correction_for_the_hole's_images_already_included_eV": 0.0}}, {"line": "Co 2p3/2", "atom": "Co5", "which_is": "surface Co bonded to 9 Co, and to Al of the species", "atoms_like_it_with_itself": 3, "bond_lengths_ang": {"Co": "2.36 to 2.60", "species Al": [2.32]}, "height_over_the_clean_face's_outermost_heavy_atom_ang": 0.0, "doubt": "The atom has a moment, so its measured line is split by the hole's spin, and this is only about the mean of those parts.", "binding_energy_eV": {"r²SCAN": 778.39, "RPBE": 778.21, "PBEsol": 778.25}, "shifts": [{"from": "the substrate's own line", "eV": {"r²SCAN": -0.02, "RPBE": -0.08, "PBEsol": -0.1}, "initial-state_part_in_r²SCAN_eV": -0.12, "final-state_part_in_r²SCAN_eV": 0.1}], "in_r²SCAN": {"bader_charge_without_and_with_the_hole_e": [-0.47, -0.45], "moment_without_and_with_the_hole_muB": [1.64, 0.39], "range_of_the_like_atoms'_initial-state_shifts_from_this_one_eV": [0.0, 0.05], "correction_for_the_hole's_images_already_included_eV": 0.0}}], "agreement_of_the_functionals": {"shifts_whose_sign_they_agree_on": 3, "shifts_whose_sign_they_disagree_on": 0, "other_shifts_within_0.1_eV_of_zero_in_one_or_more": 2, "their_mean_span": "0.19 eV, or 32% of the shifts' mean size"}, "clean_face's_top_atoms'_binding_energies_in_r²SCAN_eV": ["Co bonded to 9 Co, 0.0 Å deep: 778.28", "Co bonded to 12 Co, 1.9 Å deep: 778.47"], "structure": {"about": "In Å, with z along the outward normal. The atoms with lines are numbered, and the rest of the species and the slab's nearest atoms follow.", "cell_ang": [[9.853, 0.0, 0.0], [-4.927, 8.533, 0.0], [0.0, 0.0, 19.0]], "atoms": ["Al1 0.00 0.00 0.00", "C2 -6.93 4.00 -0.20", "Co3 -1.98 1.14 -1.73", "Co4 -11.88 5.43 -1.83", "Co5 -0.81 -1.04 -1.92", "C -3.36 1.94 -0.17", "H -4.27 1.44 0.22", "H -3.38 2.98 0.22", "H -2.51 1.45 0.34", "C -10.62 6.13 -0.20", "H -10.62 7.15 0.23", "H -9.74 5.62 0.22", "H -11.50 5.62 0.23", "H -6.04 3.48 0.20", "H -6.91 5.02 0.24", "H -7.80 3.48 0.24", "Co -4.48 1.16 -1.83", "Co -3.24 3.30 -1.83", "Co -5.72 3.30 -1.86", "Co -10.64 7.58 -1.83", "Co -9.43 5.44 -1.86", "Co -6.95 5.43 -1.84", "Co -8.17 3.30 -1.84", "Co 0.49 1.22 -1.92", "Co -0.80 -2.41 -3.83", "Co -2.02 -0.24 -3.81", "Co 0.45 -0.26 -3.81", "Co 0.47 -3.08 -1.92", "Co -11.88 4.02 -3.80", "Co -13.09 6.14 -3.80", "Co -3.22 -0.98 -1.93", "Co -10.64 6.14 -3.80", "Co 1.63 -0.94 -1.84", "Co -0.76 3.28 -1.93", "Co -0.81 1.87 -3.81", "Co -3.24 1.87 -3.77", "Co 2.91 1.14 -1.92", "Co -3.25 -2.40 -3.80", "Co 0.45 -4.54 -3.80", "Co 2.91 -0.27 -3.80"]}, "run_times": ["the ground state of a slab in VASP, in PBEsol and then RPBE and then r²SCAN (77 atoms): 6,167 s on 16 vCPUs (AMD EPYC).", "a core hole of a slab in VASP, in PBEsol and then RPBE and then r²SCAN, 5 runs (77 atoms): 4,377 to 7,112 s each on 16 vCPUs (AMD EPYC, Intel Xeon)."]}